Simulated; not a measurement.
{"title": "The residual resistivity of W (bcc) with B between the sites, 12.0 for each 100 of all its sites", "composition, at.%": {"W": 89.3, "B": 10.7}, "the perfect crystal": "W (bcc), Im-3m (229)", "series": ["The residual resistivity of W (bcc) with B between the sites", "The residual resistivity of W (bcc) with defects, about 12 for each 100 of all the crystal's sites", "The residual resistivity of conductors with B between the sites, about 12 for each 100 of all the crystal's sites"], "method": "The Kubo–Greenwood formula, summed by our own script on the levels and velocities of plane-wave PAW DFT in VASP 6.6.1, in r²SCAN, PBEsol and LDA, all on structures that PBEsol relaxed at 520 eV on 2×2×2 k-points. Each method has one self-consistent run on each cell, on 8 other inequivalent k-points, at 400 eV, with a Gaussian smearing of 0.1 eV and the PBE PAW datasets B and W. The runs have no spin, and no moments were tried. A periodic cell conducts perfectly by itself, so each one's conductivity, as a mean over directions, was summed with an added scattering rate η of 0.1 to 0.5 eV (a Lorentzian's half width), and fitted to 1/(ρ + aη) + cη. The result is the cells' mean ρ, and the extrapolation is our own. The atoms are at rest, so it leaves out phonons, as well as grain boundaries, surfaces, spin–orbit coupling and localisation beyond the cell.", "structures found by": "Three supercells of different shapes each had 200 W sites. In each, 24 B atoms were put at random, but at least 2.45 Å apart, on images of one place. That place is the lowest that the learned potential PET-MAD found for a lone one, by relaxing it from 3 holes and points between neighbours. Each cell was shaken and relaxed on PET-MAD, and PBEsol then relaxed its atoms and its cell. The disorder is frozen in, and wasn't annealed. We didn't calculate whether the crystal would hold so much, or would hold it in this form, so a real film may instead have other defects, clusters or a second phase.", "our tests": "We compared about 680 of our results with about 3 defects for each 100 sites, in PBEsol, with the dilute limit by another method and program, which they needn't match exactly. In hosts with ample carriers, about 530 defects with no spin gave a median of 0.99 times that limit, with four fifths between 0.78 and 1.22 times, and all between 0.3 and 2.5. Another 70 weak scatterers, whose limit is under 5 µΩ·cm, gave 0.8 to 2.3 times, and 34 that were run with spin 0.2 to 1.9. In semimetals and other hosts with few carriers, 46 gave 0.1 to 3.3 times. That leaves out the cases that we call unresolved and ten whose guests lay in another place, and no larger amount was compared. The functionals share these errors, so their spread is no bound on them.", "lab check": "This method narrowly passed its lab check on crystals. r²SCAN (or PBEsol, for three with moments) was off by a factor of 1.32 on average, where our limit for passing is 1.35, against the measured residual resistivities of 21 crystals with 2 to 26% of vacancies or solutes. It gave 0.6 to 1.3 times the measured value, but 3.5 times for one nitride whose perfect crystal is unstable. It put in the right order all ten pairs that differ only in amount, and whose measured values differ by over 20%. None had interstitials or exchanged atoms, and none was of NiAl, TiN, Ru, Mo, Rh or Ir.", "doubts": ["Spin–orbit coupling, which these values lack, raised the resistivity of a lone defect of their sort by 17% in our other runs."], "results": {"r²SCAN": {"the residual resistivity, in µΩ·cm": 70.2, "the same from each cell alone, µΩ·cm": [72.8, 70.0, 67.6], "the same from η of 0.2 to 0.6 eV, µΩ·cm": 71.5, "the same for the perfect crystal, which should give zero, µΩ·cm": 0.1, "states at the Fermi level, per eV and atom": 0.46, "the perfect crystal's states there": 0.4}, "PBEsol": {"the residual resistivity, in µΩ·cm": 66.9, "the same from each cell alone, µΩ·cm": [69.4, 66.7, 64.5], "the same from η of 0.2 to 0.6 eV, µΩ·cm": 68.3, "the same for the perfect crystal, which should give zero, µΩ·cm": 0.1, "states at the Fermi level, per eV and atom": 0.51, "the perfect crystal's states there": 0.44}, "LDA": {"the residual resistivity, in µΩ·cm": 65.4, "the same from each cell alone, µΩ·cm": [68.2, 65.2, 62.8], "the same from η of 0.2 to 0.6 eV, µΩ·cm": 66.7, "the same for the perfect crystal, which should give zero, µΩ·cm": 0.1, "states at the Fermi level, per eV and atom": 0.52, "the perfect crystal's states there": 0.45}}, "the methods' range, as % of their mean": 7, "the resistivity over the number of defects for each 100 of all the sites, µΩ·cm": {"r²SCAN": 5.9, "PBEsol": 5.6, "LDA": 5.5}, "each element's rough share of the states at the Fermi level within the atoms' spheres, in r²SCAN, %": {"W": 98, "B": 2}, "the relaxed cells, in PBEsol": {"density, g/cm³": 18.5, "the perfect crystal's density, g/cm³": 19.7, "swelling over the perfect crystal with as many sites, % by volume (unsure by 0.5 points or more)": 7.1, "a guest's mean number of host atoms within 1.25 times its distance from the second nearest": {"W": 6.1}, "the largest principal strain of any cell against the perfect crystal, at equal volumes, % (unsure by up to 2 points)": 1.2, "rms move of the atoms from their sites, Å": 0.24, "shortest and typical distance from an atom of the first element to the nearest of the second, Å": {"B–B": [1.75, 3.44], "B–W": [1.96, 2.02], "W–W": [2.49, 2.63]}}, "the first cell": {"vectors, Å": [[-3.229, -6.414, -12.866], [3.184, -12.808, 6.435], [-14.501, -1.64, 4.835]], "atoms, Å": [["B", -16.32, -7.78, -6.2], ["B", -0.11, -11.29, 3.2], ["B", -12.94, -9.57, -1.6], ["B", -12.94, -8.02, -8.01], ["B", -9.6, -9.66, 4.81], ["B", -13.12, -16.58, -1.61], ["B", -9.7, -6.46, -1.61], ["B", -8.09, -12.98, -0.04], ["B", -9.54, -12.74, -4.82], ["B", -3.21, -3.26, -4.95], ["B", -1.7, -12.74, -3.22], ["B", 0.18, -14.61, -2.3], ["B", -1.54, -4.85, -6.63], ["B", -7.99, -9.64, 1.44], ["B", -6.44, -11.29, 3.23], ["B", -14.58, -9.67, -4.91], ["B", -0.01, -8.02, -1.51], ["B", -1.65, -6.45, 1.58], ["B", -11.13, -14.28, -3.15], ["B", -4.87, -14.48, 6.5], ["B", -7.93, -17.61, -0.02], ["B", -14.34, -16.33, -2.95], ["B", -9.86, -14.22, 9.64], ["B", -13.14, -17.49, 2.18], ["W", -9.75, -19.24, -3.18], ["W", -8.07, -17.65, -4.94], ["W", -3.3, -9.65, 6.36], ["W", -6.39, -19.22, -3.28], ["W", -4.96, -17.65, -4.92], ["W", -3.47, -16.03, -6.48], ["W", -1.95, -14.34, -7.94], ["W", -1.97, -17.78, -4.92], ["W", -14.64, -14.55, -4.64], ["W", -12.87, -12.86, -6.44], ["W", -0.58, -16.07, -6.28], ["W", -12.43, -15.84, -3.56], ["W", -11.0, -14.26, -5.22], ["W", -9.57, -12.74, -6.86], ["W", -7.97, -11.17, -8.1], ["W", -6.48, -9.58, -9.62], ["W", -4.96, -8.05, -11.3], ["W", -12.91, -18.52, -0.1], ["W", -11.04, -17.51, -1.6], ["W", -9.59, -15.94, -3.29], ["W", -8.06, -14.4, -4.91], ["W", -6.49, -12.8, -6.49], ["W", -4.87, -11.2, -8.04], ["W", -3.23, -9.64, -9.58], ["W", -7.99, -17.6, -2.03], ["W", -6.46, -16.01, -3.34], ["W", -5.0, -14.43, -4.92], ["W", -3.38, -12.75, -6.41], ["W", -1.69, -11.26, -7.94], ["W", -4.85, -17.66, -1.67], ["W", -3.44, -16.05, -3.3], ["W", -1.88, -14.3, -4.78], ["W", -0.62, -16.28, -3.43], ["W", -16.12, -9.89, -6.38], ["W", -14.97, -7.86, -7.97], ["W", -14.51, -11.71, -4.77], ["W", -12.92, -9.67, -6.5], ["W", -10.89, -8.06, -8.0], ["W", -14.52, -14.54, -1.5], ["W", -12.84, -12.89, -3.09], ["W", -11.2, -11.28, -4.86], ["W", -9.6, -9.67, -6.43], ["W", -7.99, -8.04, -8.03], ["W", -6.55, -6.48, -9.68], ["W", -13.13, -15.98, 0.53], ["W", -11.52, -14.73, -1.2], ["W", -9.71, -12.84, -2.8], ["W", -8.04, -11.21, -4.8], ["W", -6.43, -9.61, -6.44], ["W", -4.86, -8.07, -8.02], ["W", -3.51, -6.59, -9.75], ["W", -11.01, -17.55, 1.71], ["W", -9.54, -16.07, 0.05], ["W", -7.97, -14.48, -1.6], ["W", -6.56, -12.82, -3.22], ["W", -4.95, -11.16, -4.88], ["W", -3.23, -9.59, -6.42], ["W", -16.1, -9.74, -3.26], ["W", -8.08, -17.63, 1.99], ["W", -6.38, -16.09, -0.01], ["W", -4.88, -14.53, -1.67], ["W", -3.72, -12.78, -3.26], ["W", -1.67, -11.19, -4.78], ["W", -3.21, -16.09, -0.09], ["W", -1.89, -14.35, -1.72], ["W", 0.29, -12.51, -2.96], ["W", 0.13, -16.09, -0.57], ["W", -14.31, -7.66, -5.13], ["W", -12.64, -6.37, -6.56], ["W", -14.51, -11.22, -1.58], ["W", -12.89, -9.65, -3.62], ["W", -11.21, -8.06, -4.89], ["W", -9.57, -6.37, -6.49], ["W", -12.99, -12.74, 0.06], ["W", -11.37, -11.09, -1.6], ["W", -9.67, -9.65, -3.22], ["W", -7.98, -8.09, -4.88], ["W", -6.42, -6.46, -6.46], ["W", -4.97, -4.96, -8.1], ["W", -12.46, -15.82, 3.47], ["W", -11.17, -14.4, 1.75], ["W", -10.1, -12.85, 0.0], ["W", -8.04, -11.22, -1.51], ["W", -6.49, -9.61, -3.21], ["W", -4.84, -8.02, -4.84], ["W", -3.18, -6.42, -6.49], ["W", -9.59, -16.0, 3.4], ["W", -8.04, -14.54, 1.6], ["W", -6.08, -12.91, -0.01], ["W", -4.91, -11.17, -1.63], ["W", -3.34, -9.64, -3.27], ["W", -1.65, -8.01, -4.8], ["W", -6.41, -16.17, 3.25], ["W", -4.73, -14.56, 1.53], ["W", -3.22, -12.83, -0.02], ["W", -1.72, -11.23, -1.59], ["W", -0.07, -9.56, -3.1], ["W", -1.6, -14.55, 1.45], ["W", 0.03, -12.84, -0.01], ["W", 1.61, -14.53, 1.58], ["W", -16.24, -6.78, -3.83], ["W", -14.51, -8.06, -1.6], ["W", -12.85, -6.48, -3.18], ["W", -12.94, -9.62, 0.42], ["W", -11.28, -8.03, -1.56], ["W", -9.57, -6.53, -3.59], ["W", -7.95, -4.85, -4.88], ["W", -12.74, -12.76, 3.42], ["W", -11.27, -11.28, 1.67], ["W", -9.69, -9.6, 0.0], ["W", -8.1, -8.0, -1.62], ["W", -6.45, -6.46, -3.26], ["W", -4.77, -4.85, -4.89], ["W", -11.16, -14.35, 5.06], ["W", -9.63, -12.88, 3.36], ["W", -7.96, -11.66, 1.65], ["W", -6.46, -9.58, -0.02], ["W", -4.95, -8.01, -1.65], ["W", -3.31, -6.44, -3.22], ["W", -1.67, -4.79, -4.56], ["W", -9.7, -16.07, 6.56], ["W", -8.08, -14.49, 4.95], ["W", -6.43, -13.3, 3.22], ["W", -4.84, -11.28, 1.65], ["W", -3.37, -9.7, -0.03], ["W", -2.03, -8.07, -1.61], ["W", -4.74, -14.61, 4.51], ["W", -3.2, -12.91, 3.15], ["W", -1.61, -11.35, 1.6], ["W", 0.03, -9.64, -0.01], ["W", -1.72, -14.49, 4.84], ["W", -0.05, -13.29, 3.18], ["W", 1.51, -11.26, 1.68], ["W", -14.42, -4.93, -1.51], ["W", -14.56, -8.07, 1.76], ["W", -12.91, -6.45, 0.11], ["W", -11.27, -4.88, -1.47], ["W", -12.49, -9.67, 3.33], ["W", -11.3, -7.95, 1.67], ["W", -9.73, -6.26, 0.38], ["W", -8.09, -4.9, -1.6], ["W", -6.35, -3.34, -3.29], ["W", -11.16, -11.24, 4.98], ["W", -9.59, -9.62, 2.81], ["W", -8.02, -7.61, 1.62], ["W", -6.42, -6.37, -0.03], ["W", -4.9, -4.87, -1.59], ["W", -3.26, -3.29, -2.88], ["W", -11.34, -14.47, 8.13], ["W", -9.67, -12.8, 6.6], ["W", -8.02, -11.26, 4.8], ["W", -6.49, -9.28, 3.08], ["W", -4.83, -7.98, 1.55], ["W", -3.27, -6.39, 0.04], ["W", -1.64, -4.86, -1.51], ["W", -8.18, -14.42, 8.17], ["W", -6.42, -12.92, 6.45], ["W", -4.87, -11.3, 4.76], ["W", -3.3, -9.67, 3.21], ["W", -1.75, -8.44, 1.52], ["W", -0.05, -6.46, 0.05], ["W", -3.32, -12.89, 6.4], ["W", -1.7, -11.28, 4.75], ["W", -0.08, -9.29, 3.23], ["W", -0.16, -12.89, 6.37], ["W", 1.41, -11.27, 4.78], ["W", -14.51, -4.89, 1.7], ["W", -12.9, -6.51, 3.31], ["W", -11.35, -4.8, 1.73], ["W", -9.65, -3.21, 0.08], ["W", -12.9, -9.64, 6.48], ["W", -11.21, -8.05, 4.93], ["W", -9.7, -6.37, 3.32], ["W", -8.03, -4.69, 1.7], ["W", -6.49, -3.24, 0.03], ["W", -11.48, -11.19, 8.1], ["W", -9.64, -9.6, 6.79], ["W", -8.11, -8.04, 4.75], ["W", -6.37, -6.3, 3.16], ["W", -4.83, -4.78, 1.59], ["W", -3.3, -3.2, 0.02], ["W", -1.59, -1.66, -1.54], ["W", -13.05, -18.58, -3.05], ["W", -7.89, -11.27, 7.97], ["W", -6.38, -9.66, 6.31], ["W", -4.82, -8.04, 4.74], ["W", -3.21, -6.39, 3.15], ["W", -1.65, -4.46, 1.63], ["W", -0.02, -3.25, 0.02], ["W", -1.75, -7.99, 4.81], ["W", -0.13, -6.34, 3.19], ["W", -12.93, -3.5, 3.32], ["W", -12.94, -6.53, 6.48], ["W", -11.29, -4.93, 4.89], ["W", -9.79, -3.23, 3.35], ["W", -8.09, -1.64, 2.05], ["W", -8.06, -4.78, 4.79], ["W", -6.35, -3.24, 3.22], ["W", -4.87, -1.63, 1.6], ["W", -0.11, -19.2, -6.39]]}, "run_times": ["relaxations with the learned potential PET-MAD, and not DFT, 5 runs (55 to 224 atoms): 24 to 45 s each on 4 vCPUs (AMD EPYC, Intel Xeon).", "PBEsol relaxation, in VASP, 7 runs (200 to 224 atoms): 1,546 to 7,340 s each on 32 vCPUs (AMD EPYC, Intel Xeon).", "r²SCAN single point with optical matrix elements, in VASP, 6 runs (200 to 224 atoms): 1,446 to 3,793 s each on 32 vCPUs (AMD EPYC, Intel Xeon).", "PBEsol single point with optical matrix elements, in VASP, 6 runs (200 to 224 atoms): 1,070 to 4,845 s each on 32 vCPUs (AMD EPYC, Intel Xeon).", "LDA single point with optical matrix elements, in VASP, 6 runs (200 to 224 atoms): 814 to 3,999 s each on 32 vCPUs (AMD EPYC, Intel Xeon)."]}